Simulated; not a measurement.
{"formula": "Mn11Ge8", "space_group": "Pnma", "property": "magnetic moments under pressure", "method": {"name": "r²SCAN, from cells of slightly less and more volume with the shape and atoms relaxed, at 0 K", "program": "dft", "known_error": "In our tests of r²SCAN on three strongly magnetic metals, the net moment's fall with pressure was within 12% of the measured one in two of them, but three times too small in YFe₂, and in 29 crystals whose d ln m/d ln V was 1 or more, another meta-GGA found no magnetic order in half, and typically differed by a factor of two in the rest."}, "notes": ["r²SCAN can give V, Cr or Mn moments that are too large, or that the real metal lacks, and may then make it far too soft. In one test, on ten metals in which a third or more of the atoms were of those elements and had at least 1 μB, three bulk moduli were 24 to 43% below the measured ones, and the rest within 18%.", "The remaining notes are on the crystal's structure and ground state.", "r²SCAN can give a metal moments that are too large, or that the real one lacks, and can choose the wrong order.", "r²SCAN's large moments on Mn made several metals' volumes over 5% too large in our tests."], "caution": "Some of these results are doubtful; see the notes after them.", "structure": {"cell": {"a": 13.231, "b": 5.074, "c": 15.958}, "sites": [["Mn", "4c", 0.044, 0.25, 0.0974], ["Mn", "4c", 0.1312, 0.25, 0.5419], ["Mn", "4c", 0.1896, 0.25, 0.2483], ["Mn", "4c", 0.2506, 0.25, 0.9708], ["Mn", "4c", 0.3639, 0.25, 0.1532], ["Mn", "4c", 0.3748, 0.25, 0.4914], ["Mn", "4c", 0.4331, 0.25, 0.6975], ["Mn", "8d", 0.0595, 0.0016, 0.3793], ["Mn", "8d", 0.1342, 0.5036, 0.8263], ["Ge", "4c", 0.0057, 0.25, 0.2473], ["Ge", "4c", 0.0492, 0.25, 0.9382], ["Ge", "4c", 0.0833, 0.25, 0.6953], ["Ge", "4c", 0.2244, 0.25, 0.403], ["Ge", "4c", 0.2967, 0.25, 0.8075], ["Ge", "4c", 0.4436, 0.25, 0.0155], ["Ge", "8d", 0.2117, 0.5049, 0.1131]], "relaxed_in": "r²SCAN", "starting_structure": "a calculated one from the Materials Project"}, "values": {"log_moment_slope_with_log_volume": 1.05, "hydrostatic_bulk_modulus_GPa": 85.1}, "ground_state": {"method": "r²SCAN", "program": "dft", "energy_above_hull_meV_per_atom": 27, "magnetic_order": "ferromagnetic"}, "notes_on_the_results": {"notes": ["With 2% less and more volume (steps of 0.02 in ln V), and the shape and atoms relaxed, in the same magnetic order, the pressure changes by +1.88 and −1.53 GPa, which is a bulk modulus of 85.1 GPa. Each 1% of volume changes a by 0.31%, b by 0.37% and c by 0.32%.", "The integral of the spin density's size, which is 2.02 μB per atom, changes by −2.02% when squeezed and by +2.17% when stretched, so d ln m/d ln V is 1.05. The net moment changes by −0.640 and +0.731 μB per formula unit.", "Its elastic constants give a hydrostatic bulk modulus of 80.2 GPa instead, so the modulus and any slopes are rough."]}, "run_times": {"this_property": ["r²SCAN relaxation in a fixed cell, 8 runs (76 atoms, 80 k-points, spin-polarised): from 4.2 min (2 steps) to 14 min (4 steps) on 16 vCPUs, summing to 56 min."]}}